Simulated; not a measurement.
{"formula": "SrCaF4", "space_group": "R-3m", "property": "Bader charges", "method": {"name": "r²SCAN, with Bader's analysis of the density", "program": "our DFT code", "known_error": "In our tests on over 100 crystals, our DFT code's and VASP's mean charges of an element differed by 0.01 e in the median, and by about 0.3 e at most, in perchlorates, where our DFT code's match a calculation with all the electrons."}, "notes": ["A Bader charge is not an oxidation state: in a salt it's usually smaller, and in an alloy it also counts how the atoms share the space.", "Our own script averages the atoms' charges, and gives any maximum of the density on a bond between two like atoms of a non-metal or metalloid to those atoms.", "The remaining notes are on the crystal's structure and ground state.", "The gap of a halide in r²SCAN is typically 25 to 35% too narrow, by our tests."], "values": {"mean_charges_e": {"Sr": 1.71, "Ca": 1.7, "F": -0.85}, "mean_basin_volumes_Å3": {"Sr": 15.9, "Ca": 11.7, "F": 15.2}}, "structure": {"cell": {"a": 3.979, "c": 19.408}, "sites": [["Sr", "3a", 0, 0, 0], ["Ca", "3b", 0, 0, 0.5], ["F", "6c", 0, 0, 0.1292], ["F", "6c", 0, 0, 0.3794]], "relaxed_in": "r²SCAN", "starting_structure": "a calculated one from the Alexandria database"}, "ground_state": {"method": "r²SCAN", "program": "our DFT code", "energy_above_hull_meV_per_atom": 15, "magnetic_order": "none"}, "run_times": {"this_property": ["Our DFT code, r²SCAN single point with Bader charges (6 atoms, 500 k-points): 6 s on 4 vCPUs (AMD EPYC)."]}}